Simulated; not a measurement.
{"formula": "Cu8Au2Si", "space_group": "C2/m", "property": "optical response and colour of a metal", "method": {"name": "r²SCAN", "program": "dft", "known_error": "In our tests on 21 metals, its reflectance near 633 nm missed the measured one by 4 percentage points in the median, but by 19 to 28 in copper, TiN and AuAl₂, and in an earlier test by 38 in VN."}, "notes": ["The spectrum is that of independent particles, without local fields or spin–orbit coupling. The free electrons' damping isn't calculated, but taken as 0.1 eV. The transitions between bands are smeared by 0.1 eV, and their lifetimes, which would smooth peaks and dips, are left out.", "A reflectance is a flat surface's at normal incidence, and the colour is that of its mirror reflection in daylight. They and ε are means over polarisations. The film is free-standing and has that mean ε, and the sunlight is AM1.5G. The sphere is far smaller than the wavelength, and a value for a range is a mean over photon energy.", "r²SCAN puts the filled d bands of Cu too high, so any transitions from them begin too low, in a true metal by some tenths of an eV.", "The lowest plasmon is taken as the first energy at which ε₁ rises through zero with an ε₂ under 2, or under 5 if that zero is sharp."], "values": {"unscreened_plasma_energy_of_free_electrons_eV": 6.85, "least_unscreened_plasma_energy_over_polarisations_eV": 6.61, "polarisation_of_plasmon_and_onset": "none, as they are those of the mean ε", "lowest_plasmon_eV": null, "interband_onset_eV": null, "reflectance_percent": {"450 nm": 54, "550 nm": 62, "633 nm": 74, "650 nm": 77}, "permittivity_at_633_nm": {"ε1": -12, "ε2": 8.5}, "interband_ε2": {"0.5 eV": 121, "0.75 eV": 56, "1 eV": 31, "1.25 eV": 16, "1.5 eV": 9.7, "2 eV": 8.0, "3 eV": 8.4, "5 eV": 5.9}, "plasmonic_quality_−ε1/ε2_at_633_nm": 1.4, "colour_CIELAB": {"L*": 84, "a*": 4, "b*": 9, "C*": 9}, "sunlight_absorbed_by_an_opaque_piece_percent": 23, "daylight_through_a_10_nm_film_percent": 38, "width_of_hyperbolic_range_eV": 0.0, "absorption_of_a_small_sphere_in_water_um2_per_um3": {"400 to 700 nm": 25, "700 to 1350 nm": 2.0}, "mean_interband_ε2_from_800_to_2500_nm": 39}, "structure": {"cell": {"a": 13.297, "b": 3.739, "c": 5.863, "beta": 106.36}, "sites": [["Cu", "4i", 0.0836, 0, 0.4359], ["Cu", "4i", 0.17, 0, 0.9056], ["Cu", "4i", 0.368, 0, 0.8352], ["Cu", "4i", 0.4622, 0, 0.2719], ["Au", "4i", 0.2796, 0, 0.353], ["Si", "2a", 0, 0, 0]], "relaxed_in": "r²SCAN", "starting_structure": "a calculated one from the Alexandria database"}, "ground_state": {"method": "r²SCAN", "program": "dft", "energy_above_hull_meV_per_atom": 32, "magnetic_order": "none"}, "notes_on_the_results": {"notes": ["The free electrons' plasma energy is 6.85 eV (7.2 along b, 6.7 at 20° from c and 6.6 at 37° from a). The mean ε₁ first rises through zero at 10.39 eV, but with an ε₂ of 2.4 that is too damped to count as a plasmon. With such a loss a zero counts only if its width is under a fifth of its energy, and this one's width is more than that energy. The mean ε has no plasmon up to 21 eV.", "The mean ε₂ of the transitions between bands is already over 1 at 0.3 eV, the lowest energy that is looked at, so no onset is given.", "At 633 nm, depending on the polarisation, the reflectance runs from 71 to 76%, a contrast of 4 points by the unrounded values.", "The absorption of a small sphere of it in water has no strong, clear peak between 0.5 and 5 eV, but rises to 76 μm² per μm³ by 5 eV. The sphere's plasmon needs ε₁ near −3.5 and a small ε₂."]}, "run_times": {"this_property": ["r²SCAN single point with independent-particle optics (11 atoms, 450 k-points, 144 bands, k·p interpolation between the k-points): 68 s on 16 vCPUs (AMD EPYC)."]}}